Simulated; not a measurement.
{"formula": "Cs2Pa3UO12", "space_group": "R-3m", "property": "relaxed structure and formation energy", "method": {"name": "r²SCAN", "program": "dft", "known_error": "On compounds of Pa to Cm in our tests, with or without rVV10, it missed over 50 measured formation enthalpies by 0.07 to 0.08 eV per atom and 147 volumes by 2.2% on average. Its competing phases and elements may have used any of our builds. Put on one zero, their energies agreed within 0.13 meV per atom in nine of ten, but about one magnetic run in fifty ended in another state."}, "notes": ["A learned potential took the relaxation's first steps, and DFT finished it. No distortion of lower symmetry was looked for, except any that an order of spins or orbitals brings, so the crystal may be unstable against one.", "The values with spin–orbit coupling rest on a further run, with no atom moved and the spins started along c. All the others leave it out. With Pa to Cm we haven't tested the coupling's effect on the formation energy against measurement, and it can differ much between functionals and between programs.", "The hull is built from a list of measured and predicted phases of these elements, in the same method. Most of those were relaxed by a learned potential and then loosely by DFT, which in a few left the potential's cell as it was.", "In our tests the cohesive energies of Th to Cm missed by up to 1 eV per atom.", "The states at the Fermi level are averaged over about 0.1 eV.", "A label such as O1 counts that element's sites, in the structure's order.", "The formation energy is relative to bcc Cs, tetragonal Pa, α-U and O₂ molecules.", "Our list of phases has no other structure of this formula, so none was compared.", "Few compounds of Pa have been made, so a missing competing phase is likelier than usual.", "Protactinium and uranium have no stable isotopes, so this crystal is radioactive.", "Without a U, r²SCAN can turn an insulating oxide or halide with moments into a metal.", "r²SCAN can give a metal moments that are too large, or that the real one lacks, and can choose the wrong order."], "caution": "Some of these results are doubtful; see the notes after them.", "values": {"formation_energy_eV_per_atom": -3.28, "energy_above_hull_meV_per_atom": 70, "cohesive_energy_eV_per_atom": 6.62, "band_gap_eV": 0.0, "states_at_fermi_level_per_eV_per_atom": 0.53, "unenhanced_sommerfeld_coefficient_mJ_per_K2_per_mol_of_atoms": 1.25, "density_g_per_cm3": 6.32, "volume_Å3_per_atom": 20.26, "magnetic_order": "ferromagnetic", "kind_of_order_is_decided_in_this_method": false, "net_moment_μB_per_formula_unit": 0.98, "formation_energy_with_spin_orbit_eV_per_atom": -3.325, "band_gap_with_spin_orbit_eV": 0.0, "states_at_fermi_level_with_spin_orbit_per_eV_per_atom": 0.66, "dimensions_of_bonding": 3, "is_polar": false, "nearest_neighbours_Å": {"U–O": 2.07, "Pa–O": 2.15, "Cs–O": 3.47}, "neighbours": {"Cs": "18 O (6 at 3.47 to 3.54 and 12 at 4.06 to 4.07 Å)", "Pa": "6 O (4 at 2.15 and 2 at 2.19 Å) [PaO₆ octahedron]", "U": "6 O at 2.07 Å [UO₆ octahedron]", "O1": "1 U at 2.07 Å, 1 Pa at 2.19 Å and 1 Cs at 3.54 Å", "O2": "2 Pa at 2.15 Å (138° apart) and 3 Cs (1 at 3.47, 1 at 4.06 and 1 at 4.07 Å)"}, "lowest_mixture_of_other_formulas": [{"formula": "Pa2O5", "space_group": "R-3m", "share_of_atoms": 0.583, "formation_energy_eV_per_atom": -3.848, "structure_is_from": "our own calculations"}, {"formula": "Cs2UO4", "space_group": "I4/mmm", "share_of_atoms": 0.389, "formation_energy_eV_per_atom": -2.839, "structure_is_from": "the Materials Project"}, {"formula": "O2", "space_group": "C2/m", "share_of_atoms": 0.028, "formation_energy_eV_per_atom": -0.028, "structure_is_from": "the Materials Project"}], "energy_above_that_mixture_meV_per_atom": 70}, "structure": {"cell": {"a": 8.013, "c": 19.675}, "sites": [["Cs", "6c", 0, 0, 0.3758], ["Pa", "9d", 0.5, 0, 0.5], ["U", "3a", 0, 0, 0], ["O", "18h", 0.1231, 0.8769, 0.9405], ["O", "18h", 0.1278, 0.8722, 0.1901]], "relaxed_in": "r²SCAN", "before_relaxation": {"source": "a calculated one from the Alexandria database", "space_group": "R-3m", "cell": {"a": 8.072, "c": 19.811}, "sites": [["Cs", "6c", 0, 0, 0.3759], ["Pa", "9d", 0.5, 0, 0.5], ["U", "3a", 0, 0, 0], ["O", "18h", 0.1228, 0.8772, 0.9402], ["O", "18h", 0.1273, 0.8727, 0.19]]}}, "notes_on_the_results": {"notes": ["Through its 6 O, Pa shares corners with 4 Pa (Pa–O–Pa 138°) and 2 U. Through its 6 O, U shares corners with 6 Pa. That count leaves out Cs.", "The magnetic order is undecided, since the lowest states are too close to rank with confidence.", "Its Fermi level lies about 0.2 eV below a gap of about 2.2 eV, with 1 hole between them for every 18 atoms."]}, "run_times": {"relaxation_and_ground_state": ["The learned potential PET-OMat, first guess at the structure, which DFT may not use (18 atoms): 10 s on 4 vCPUs (Intel Xeon).", "r²SCAN single point, 4 runs (18 atoms): from 12 s (4×4×4 k-mesh, light settings) to 40 s (4×4×4 k-mesh, spin-polarised, light settings) on 4 vCPUs (Intel Xeon), summing to 93 s.", "r²SCAN single point, 5 runs: from 9 s (18 atoms, 6×6×6 k-mesh, spin-polarised) to 51 s (36 atoms, 32 k-points, spin-polarised, light settings) on 16 vCPUs, summing to 2.3 min.", "r²SCAN relaxation (18 atoms, 5×5×5 k-mesh, spin-polarised, 5 steps): 42 s on 16 vCPUs (AMD EPYC).", "r²SCAN single point with band energies, 2 runs (18 atoms, 6×6×6 k-mesh, spin-polarised): 9 s (bands at 6 k-points) and 27 s (bands at 65 k-points) on 16 vCPUs.", "r²SCAN single point with density of states (18 atoms, 4×4×4 k-mesh, 8×8×8 k-mesh for the density of states, spin-polarised): 23 s on 16 vCPUs (Intel Xeon).", "r²SCAN+SOC single point with density of states (18 atoms, 4×4×4 k-mesh, 8×8×8 k-mesh for the density of states): 32 s on 16 vCPUs (AMD EPYC).", "Together these used 80 vCPU-minutes."]}}